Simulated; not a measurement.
{"formula": "NiPtAl2", "space_group": "P4/mmm", "property": "electric field gradients and quadrupole couplings", "method": {"name": "r²SCAN", "program": "our DFT code", "known_error": "These runs use's own PAW data, which differ from the ground state's."}, "notes": ["The gradients are for atoms at rest. Vzz is the tensor's principal value of largest size. A coupling is the size of eQVzz/h, for the isotope's tabulated quadrupole moment Q (Stone, IAEA, INDC(NDS)-0833, 2021).", "Spin–orbit coupling is left out, which can move the gradients at and beside Pt. In our tests it moved some heavy elements' by next to nothing, and Bi's in Bi₂Se₃ by over half.", "We haven't compared a gradient at Pt with measurement, so the known error doesn't cover it."], "caution": "Some of these results are doubtful; see the notes after them.", "structure": {"cell": {"a": 2.968, "c": 5.935}, "sites": [["Ni", "1a", 0, 0, 0], ["Pt", "1b", 0, 0, 0.5], ["Al", "2h", 0.5, 0.5, 0.2302]], "relaxed_in": "r²SCAN", "starting_structure": "a calculated one from the Materials Project"}, "values": {"sites": {"Ni": {"Vzz_1e21_V_per_m2": -0.03}, "Pt": {"Vzz_1e21_V_per_m2": -2.73, "asymmetry": 0.0, "Vzz_axis": "along c"}, "Al": {"Vzz_1e21_V_per_m2": -0.13, "asymmetry": 0.0, "isotope": "27Al", "quadrupole_coupling_size_MHz": 0.452, "highest_NQR_line_MHz": 0.136}}}, "ground_state": {"method": "r²SCAN", "program": "our DFT code", "energy_above_hull_meV_per_atom": 64, "magnetic_order": "none"}, "notes_on_the_results": {"notes": ["By Löwdin's projections in our DFT code, Pt's d orbitals hold 9.09 electrons, and dxy + dx²−y² − (dxz + dyz)/2 − dz² is +0.01, with z along the axis of Vzz. These counts move charge from anions to cations, so they compare only between sites with like neighbours, and to about 0.03 electron. A positive imbalance makes Vzz more positive, but uneven p orbitals, which aren't counted, often outweigh it.", "The gradient at Pt is what is left of large parts that cancel.", "The gradient at Ni is less sure than the known error says. In our repeats of gradients over 0.3 × 10²¹ V/m² that passed our other checks, our DFT code's and VASP's sizes differed by over a quarter at 17 of 48 sites of Ni, against 4% of the sites of most other elements.", "At Ni and Al, a coarser mesh of k-points may change the gradient by up to a quarter, or by 0.04 × 10²¹ V/m² where it is small.", "At Ni the asymmetry comes out as 0.00, and 61Ni's coupling and highest NQR line as 0.12 and 0.06 MHz. Only Vzz is given as a value, and it shows only that the gradient is near zero, since in a metal so small a one may be mostly the k-mesh's noise.", "The remaining notes are on the crystal's structure and ground state.", "Another structure of this formula, one from Alexandria in space group Fm-3m, lies 25 meV per atom below the crystal."]}, "run_times": {"this_property": ["Our DFT code, r²SCAN single point with electric field gradients (4 atoms, 18,772 k-points): 2.1 min on 4 vCPUs (Intel Xeon).", "Our DFT code, r²SCAN single point with electric field gradients on a coarser k-mesh as a check (4 atoms, 7,744 k-points): 44 s on 4 vCPUs (Intel Xeon).", "Our DFT code, r²SCAN single point (4 atoms, 3,872 k-points): 18 s on 4 vCPUs (Intel Xeon).", "Together these used 12 vCPU-minutes."]}}